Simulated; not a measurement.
{"formula": "BiAlO4", "space_group": "Cmmm", "property": "electric field gradients and quadrupole couplings", "method": {"name": "r²SCAN", "program": "dft", "known_error": "In our tests on 74 crystals, 83 quadrupole couplings of various elements lay typically 10% from the measured ones, and within 25% four times in five, though small ones can be far off."}, "notes": ["The gradients are for atoms at rest. Vzz is the tensor's principal value of largest size. A coupling is the size of eQVzz/h, for the isotope's tabulated quadrupole moment Q (Stone, IAEA, INDC(NDS)-0833, 2021, and for Bi arXiv:2503.19488). A site's number counts its element's sites in the structure's order. The gradients are calculated with harder PAW data than usual, which can change the gradients at elements other than Bi by about a tenth.", "Spin–orbit coupling is left out, which can move the gradients at and beside Bi. In our tests it moved some heavy elements' by next to nothing, and Bi's in Bi₂Se₃ by over half."], "caution": "Some of these results are doubtful; see the notes after them.", "structure": {"cell": {"a": 6.465, "b": 6.555, "c": 3.16}, "sites": [["Bi", "2a", 0, 0, 0], ["Al", "2c", 0.5, 0, 0.5], ["O", "4g", 0.3194, 0, 0], ["O", "4j", 0, 0.2118, 0.5]], "relaxed_in": "r²SCAN", "starting_structure": "a calculated one from the Alexandria database"}, "values": {"sites": {"Bi": {"Vzz_1e21_V_per_m2": -22.7, "asymmetry": 0.67, "Vzz_axis": "along a (towards a neighbouring O)", "isotope": "209Bi", "quadrupole_coupling_size_MHz": 232, "highest_NQR_line_MHz": 37.2}, "Al": {"Vzz_1e21_V_per_m2": 1.69, "asymmetry": 0.06, "isotope": "27Al", "quadrupole_coupling_size_MHz": 5.99, "highest_NQR_line_MHz": 1.8}, "O1": {"Vzz_1e21_V_per_m2": 11.1, "asymmetry": 0.94, "isotope": "17O", "quadrupole_coupling_size_MHz": 6.89, "highest_NQR_line_MHz": 1.84}, "O2": {"Vzz_1e21_V_per_m2": -11.9, "asymmetry": 0.22, "isotope": "17O", "quadrupole_coupling_size_MHz": 7.35, "highest_NQR_line_MHz": 2.18}}}, "ground_state": {"method": "r²SCAN", "program": "dft", "energy_above_hull_meV_per_atom": 104, "magnetic_order": "none"}, "notes_on_the_results": {"notes": ["By Löwdin's projections, Bi's p orbital along the axis of Vzz holds 0.57 electrons, and the two across it 0.53 each on average. These counts move charge from anions to cations, so they compare only between sites with like neighbours, and to about 0.03 electron. In our tests an imbalance of under 0.2 electron followed the gradient poorly.", "Where the asymmetry is near 1, Vzz's sign and axis say little.", "The remaining notes are on the crystal's structure and ground state.", "In r²SCAN, a gap as narrow as this crystal's is often half the real one, or less."]}, "run_times": {"this_property": ["r²SCAN single point with electric field gradients (6 atoms, 512 k-points, 800 eV cutoff): 13 s on 4 vCPUs (AMD EPYC).", "r²SCAN single point (6 atoms, 512 k-points): 7 s on 4 vCPUs (AMD EPYC).", "Together these used 80 vCPU-seconds."]}}